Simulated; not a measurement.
{"formula": "Ba4Sb6O19", "space_group": "I23", "property": "point defect", "of": {"defect": "interstitial H"}, "method": {"name": "r²SCAN supercell at one k-point, searched from several starting structures in PBEsol, relaxed in VASP, given its energies by single points in our DFT code, corrected for its size, and set against HSE06's band edges", "program": "VASP 6.6.1 for the supercells' structures, with our DFT code for their energies, our DFT code for the band edges and the permittivity, and pydefect 0.10.1 for the correction", "known_error": "Hydrogen's levels were 0.07 eV from measured ones on average in eight semiconductors; formation energies were 0.5 eV off for Schottky and Frenkel pairs, nearly all in halides, and a like calculation of neutral oxygen vacancies was 0.8 eV off. All those tests but the oxygen vacancies' had VASP's energies for the supercells, and not our DFT code's. The cells weren't relaxed again in our DFT code, which would usually change the energies only slightly."}, "notes": ["Only a few of its possible places were calculated, so a lower one may have been missed. Only the nearest neighbours are listed, so longer bonds may be left out. HSE06 often makes so wide a gap too narrow, by a few tenths of an eV or, in the widest, by over 2 eV, so levels may lie further from one edge or both than is given, and one just inside the true gap may be missed. The edges' error also passes into the formation energies of charged states, and of those with a shallow or localised carrier.", "The remaining notes are on the crystal's structure and ground state.", "The gap in r²SCAN is typically 20 to 30% too narrow, by our tests."], "caution": "Some of these results are doubtful; see the notes after them.", "structure": {"cell": {"a": 9.558}, "sites": [["Ba", "8c", 0.1518, 0.1518, 0.1518], ["Sb", "12e", 0.1596, 0.5, 0], ["O", "2a", 0, 0, 0], ["O", "12d", 0.363, 0, 0], ["O", "24f", 0.0179, 0.2907, 0.6575]], "relaxed_in": "r²SCAN", "starting_structure": "a calculated one from the Alexandria database"}, "values": {"host_band_gap_eV": 2.78, "stable_charges": [1, 0], "transition_levels": [{"charges": "+1/0", "above_valence_band_eV": 2.73, "below_conduction_band_eV": 0.05, "kind": "shallow donor"}], "formation_energy_with_fermi_level_at_valence_band_top_eV": {"+1": -2.36, "0": 0.36}, "formation_energy_with_fermi_level_in_mid_gap_eV": -0.97, "growth_for_these_energies": {"favours_the_defect": "most", "chemical_potentials_from_elements_at_0_K_eV": {"H": -0.71}, "in_equilibrium_with": ["H₂ gas at 1000 K and 1 bar"]}}, "ground_state": {"method": "r²SCAN", "program": "our DFT code", "energy_above_hull_meV_per_atom": 0, "magnetic_order": "none"}, "notes_on_the_results": {"notes": ["Charges from +1 to −1 were calculated, in a supercell of 58 atoms whose images lie 9.6 Å apart. There, at one k-point, VASP relaxed eleven defect structures with PBEsol, and then, with r²SCAN, the best at each charge that the defect held. A relaxation stops, often at its first step in the second functional, once it is predicted to gain under 4 meV more in the first or 8 meV in the second, and that gain is counted. One that runs out of steps may have up to 50 meV left. The size correction (after Kumagai and Oba) uses a static permittivity of 10.2.", "Aligned by the mean electrostatic potential, HSE06's valence-band top lies 0.72 eV below r²SCAN's, and its conduction-band bottom 0.32 eV above r²SCAN's, whose gap is 1.74 eV with the supercell's settings. These values leave out spin–orbit coupling, which narrows the ground state's gap by 0.02 eV. Unless it is said below, a deep level stays put while those edges move, so its depth changes by that edge's shift.", "The formation energies and levels are from single points in our DFT code with r²SCAN, at the same k-point, on the structures that VASP relaxed: the perfect cell's and the defect's at charges of +1 and −1. The elements' energies are our DFT code's too, as the chemical potentials are. The structures, the spins, the orbitals that decide which states count and the band masses are VASP's. So are r²SCAN's own gap and band edges above.", "The level (+1/0) is shallow: no deeper state of its electron was found by a search that began in PBEsol, and a hydrogen-like model with a calculated band mass of 0.39 free-electron masses binds it by roughly 0.052 eV.", "At a charge of +1, it has 1 O at 0.98 Å.", "With the Fermi level at the valence-band top, the formation energy is 5.74 eV at a charge of −1. By these runs that charge is never stable, and in a larger cell the defect may not keep it.", "H₂ is taken as no richer than at 1000 K and 1 bar, and all else is at 0 K. Steam and hydrogen's other gaseous compounds are counted only as solids at 0 K, so in a crystal that hydrogen reduces easily the true formation energy is higher. With the Fermi level less than 2.36 eV above the valence-band top its energy is below zero, so it would form until it had pushed the Fermi level back."]}, "run_times": {"this_property": ["Our DFT code, HSE06 single point (29 atoms, 3×3×3 k-mesh): 60 s on 16 vCPUs (Intel Xeon).", "Our DFT code, r²SCAN single point with band energies (29 atoms, 4×4×4 k-mesh, bands at 4 k-points): 27 s on 4 vCPUs (Intel Xeon).", "Our DFT code, r²SCAN DFPT Γ-point phonons, permittivity and Born charges with their ground state (29 atoms, 32 k-points, 32-point k-mesh for the field's response in a reduced basis): 14 min on 16 vCPUs (Intel Xeon).", "pydefect, finite-size charge corrections, 16 runs: 3 to 4 s each on 4 vCPUs (AMD EPYC), summing to 49 s.", "Our DFT code, r²SCAN single point, 3 runs (1 k-point): from 56 s (58 atoms) to 63 s (59 atoms, charged cell) on 4 vCPUs (Intel Xeon), summing to 3.0 min.", "Its runs, timed or not, include those on the perfect crystal, and any on an element, but not those behind its hull of competing phases."]}}